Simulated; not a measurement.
{"formula": "Li2CrO4·2H2O", "space_group": "P2_12_12_1", "property": "orbital make-up of the electronic states", "method": {"name": "r²SCAN, with Löwdin's projections of the states", "program": "our DFT code", "known_error": "In our tests on 61 crystals, our DFT code and VASP agreed within 0.05 eV on a centre and 1 point on a share nine times in ten, but another choice of orbitals often changes a share by 10 to 60% of itself, and typically moves a centre by 0.1 eV, or by 0.3 for an early metal's d and 0.7 for a metal's p."}, "notes": ["Our DFT code projects the states on free atoms' orbitals, made orthogonal by Löwdin's method, and our own script averages over energy, so counts and shares are approximate.", "A shell's centre is the mean energy of the middle 80% of its filled states, over all its element's atoms, and its marks are the means around their 10% and 90% points. Its count includes its share of the bonds, so a formally empty shell has one too.", "What a shell has below the lowest energy that is counted, as in the 2s bands of N, O and F, is left out, so its count can be short.", "Energies are from the valence-band top, and states are counted down to −12 eV. A shell may have gaps between its marks, so its centre is a mean and needn't be a level. Weight in a distant band can pull a mark far out, and the centre too.", "The shares of the highest filled and the lowest empty state are means over any states that are degenerate with them. Those within 0.3 eV can differ, since a flatter band nearby can outweigh that state.", "The rest of the states lies in shells that aren't named, such as most elements' outer s, or in no orbital, as between the atoms. Most metals' empty p shells aren't projected on, so their neighbours' counts and shares take in part of that weight.", "The remaining notes are on the crystal's structure and ground state.", "In a chromate or an alkali metal's vanadate, the gap in r²SCAN can be too wide, as four were by 15 to 23% in our tests."], "values": {"filled_shells": {"Cr 3d": {"electrons_per_atom": 3.9, "centre_eV": -3.28, "lower_mark_eV": -3.8, "upper_mark_eV": -2.7}, "O 2p": {"electrons_per_atom": 4.9, "centre_eV": -2.08, "lower_mark_eV": -5.3, "upper_mark_eV": -0.2}, "H 1s": {"electrons_per_atom": 0.4, "centre_eV": -6.24, "lower_mark_eV": -6.9, "upper_mark_eV": -3.6}}, "shares_within_0.3_eV_of_the_valence_band_top_percent": {"O 2p": 99, "the rest": 1}, "shares_within_0.3_eV_of_the_conduction_band_bottom_percent": {"Cr 3d": 53, "O 2p": 40, "H 1s": 1, "the rest": 6}, "shares_of_the_highest_filled_state_percent": {"O 2p": 99, "the rest": 1}, "shares_of_the_lowest_empty_state_percent": {"Cr 3d": 54, "O 2p": 37, "H 1s": 2, "the rest": 6}}, "structure": {"cell": {"a": 5.47, "b": 7.704, "c": 11.875}, "sites": [["Li", "4a", 0.0821, 0.2048, 0.0006], ["Li", "4a", 0.1783, 0.1359, 0.3724], ["Cr", "4a", 0.1759, 0.1175, 0.6343], ["O", "4a", 0.1189, 0.6608, 0.8524], ["O", "4a", 0.1668, 0.7004, 0.1396], ["O", "4a", 0.196, 0.6666, 0.3872], ["O", "4a", 0.2009, 0.6426, 0.6112], ["O", "4a", 0.2246, 0.0156, 0.5144], ["O", "4a", 0.2408, 0.0043, 0.2381], ["H", "4a", 0.161, 0.7028, 0.3107], ["H", "4a", 0.1765, 0.6745, 0.6897], ["H", "4a", 0.2369, 0.5182, 0.6145], ["H", "4a", 0.2423, 0.5443, 0.3786]], "relaxed_in": "r²SCAN", "starting_structure": "a calculated one from the Materials Project"}, "ground_state": {"method": "r²SCAN", "program": "our DFT code", "energy_above_hull_meV_per_atom": 2, "magnetic_order": "none"}, "run_times": {"this_property": ["Our DFT code, r²SCAN single point with density of states (52 atoms, 60 k-points, 400-point k-mesh for the density of states): 2.0 min on 16 vCPUs (AMD EPYC)."]}}